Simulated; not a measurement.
{"formula": "Li3Tl2RhO6", "space_group": "C2/m", "property": "Bader charges", "method": {"name": "r²SCAN, with Bader's analysis of the density", "program": "our DFT code", "known_error": "In our tests on over 100 crystals, our DFT code's and VASP's mean charges of an element differed by 0.01 e in the median, and by about 0.3 e at most, in perchlorates, where our DFT code's match a calculation with all the electrons."}, "notes": ["Sites are numbered by element in the order of the structure's list, and are given only where an element's atoms differ by 0.05 e or more.", "A Bader charge is not an oxidation state: in a salt it's usually smaller, and in an alloy it also counts how the atoms share the space.", "Our own script averages the atoms' charges, and gives any maximum of the density on a bond between two like atoms of a non-metal or metalloid to those atoms.", "The values leave out spin–orbit coupling."], "caution": "The crystal's structure or ground state is in some doubt; see the notes after the results.", "values": {"mean_charges_e": {"Li": 0.91, "Tl": 1.42, "Rh": 1.38, "O": -1.16}, "charges_of_unlike_sites_e": {"O1": -1.2, "O2": -1.14}, "mean_basin_volumes_Å3": {"Li": 3.3, "Tl": 16.4, "Rh": 11.3, "O": 13.7}}, "structure": {"cell": {"a": 5.537, "b": 10.101, "c": 5.105, "beta": 107.6}, "sites": [["Li", "2a", 0, 0, 0], ["Li", "4g", 0, 0.3769, 0], ["Tl", "4h", 0, 0.1703, 0.5], ["Rh", "2d", 0, 0.5, 0.5], ["O", "4i", 0.2629, 0, 0.7368], ["O", "8j", 0.213, 0.3556, 0.7371]], "relaxed_in": "r²SCAN", "starting_structure": "a calculated one from the Alexandria database"}, "ground_state": {"method": "r²SCAN", "program": "our DFT code", "energy_above_hull_meV_per_atom": 13, "magnetic_order": "none"}, "notes_on_the_results": {"notes": ["The remaining notes are on the crystal's structure and ground state.", "In our tests on compounds of Rh, Ir, Pd, Pt or Au with oxygen or a halogen, so narrow a gap in r²SCAN was typically 45 to 65% narrower than HSE06's, which may itself be too wide."]}, "run_times": {"this_property": ["Our DFT code, r²SCAN single point with Bader charges (12 atoms, 288 k-points): 15 s on 4 vCPUs (AMD EPYC)."]}}